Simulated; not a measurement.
{"material": "amorphous SiO₂/largely crystalline HfO₂ with an oxide layer of Tb, at 10.9×10¹⁴ cations/cm²", "family": "thinner and thicker dipole layers between amorphous silica and largely crystalline hafnia", "design": {"dopant": "Tb", "codopant": null, "share": 50, "cations": 12}, "added_cations_1e14_per_cm2": {"Tb": 10.88}, "method": "Learned potentials made this structure. NEP89 quenched the two films, and PET-MAD relaxed them, and then, with every mass set to 25 u, melted the middle of the stack at 5000 K, held it at 3200 K for 4.5 ps, cooled it to 1400 K in 9 ps and then to 100 K, and relaxed it. r²SCAN in our DFT code at 500 eV (PAW, Γ point, dipole correction) then relaxed it for up to 12 steps, towards 0.12 eV/Å. Atoms tagged 0 stayed where the potentials put them, and those tagged 2 moved as one body. The undoped stacks' and crystalline oxides' values were calculated beforehand in our DFT code, with the same PAW files. A threshold shift is the vacuum step of a blank, which is the same stack with a layer of HfO₂, less this stack's. The learned potential is poor for open 4f shells, so it melted Y in place of Tb, and only the DFT relaxation tells the two apart. There Tb is trivalent, with its 4f electrons held in the core, so their levels are left out of the gap. The blank's layer has as many cations as this one. What HSE06 adds to the blank is taken from a blank with eight. No cell was tested for whether bonds still join the silica to the hafnia.", "check_against_measurements": "At this dose the method failed its check. With La, Al and Y, mean shifts from the blank were 0.37 V off, where predicting no shift gives 0.29, though the three came out in the measured order. From the stack with no layer, which wasn't the check's zero, they were 0.20 V off. The measured values were interpolated or scaled from other doses, and the other elements and quantities are unchecked at this one. No measured shift was compared for Tb.", "limits": "There is no silicon channel, gate metal or fixed charge, and the layer was put at the interface by hand. The potentials have no explicit long-range electrostatics. PET-MAD's energies favour large dipoles more than r²SCAN's do, so it probably exaggerates differences between layers. The slab's free faces can set its gap. The melt's height is fixed by an assumed volume for each oxide, which the added thickness mostly repeats.", "note": "This is one small glass. Its step scatters from glass to glass by 0.6 to 1.2 V, depending on the layer, so only the mean of many is a prediction. A state's shares are as our DFT code divides it among the atoms, and another division would give other shares.", "caution": "Some of these results are doubtful; see the notes after them.", "zero_of_the_shifts": "The blank only adds HfO₂ to HfO₂, which should shift nothing, yet its vacuum step lies 0.41 ± 0.05 V from that of the stack with no layer, for an unknown cause. So the zero of these shifts is unsure by about that much, and those from the blank were mostly more negative than the measured ones.", "threshold_shift_of_all_cells_V": {"mean": -0.633, "standard_error": 0.089, "cells": 128, "mean_from_the_stack_with_no_layer": -0.223}, "r2SCAN": {"vacuum_step_hafnia_less_silica_eV": 0.011, "slab_gap_eV": 3.852, "highest_filled_state_shares": {"O": 0.95, "Si": 0.0, "Hf": 0.04, "Tb": 0.0}, "lowest_empty_state_shares": {"O": 0.64, "Si": 0.15, "Hf": 0.0, "Tb": 0.21}, "threshold_shift_V": -1.123, "largest_force_left_eV_per_angstrom": 1.141, "dopants": {"Tb": {"effective_coordination_number": 5.58, "oxygen_bond_angstrom": 2.3, "share_of_its_oxygens_on_Si": 0.59, "share_of_its_oxygens_on_Hf": 0.38}}, "Si_O_Si_bridges": 37, "oxygens_on_one_Si": 22, "O_O_bonds": 0}, "structure_from_the_learned_potentials": {"cell_angstrom": [10.5, 10.5, 31.0], "elements": "O O O Si O Si Si Si O O O O O O Si O Si Si O O O O O O Si O Si O O Si Si Si O Si O O O Si Si O O O O O O O O Si O O O Si O Si O O O O O O Si O Si O Si O Si O Si O Si O O O O O O O Hf O O O O O O Hf Hf Hf O Hf O Hf O O Hf O O O O O O O O O O Hf O O Hf O O O O Hf O Hf Hf O O O O Hf O Hf O O Hf O O O Hf Hf O O Hf Hf Hf Hf O Hf Hf O O Hf Tb O O O O Tb O O O Tb Tb Tb Tb Tb Tb O O Tb O Tb O Tb O O Tb O O O O O", "tags": "101000111111111001111000110001010101111100111011101011100000001001110000112112112122122211111222121211211222112211112222212112211111212222212221111111111111111111111111111111", "positions_angstrom": [[4.774, 7.747, 11.714], [4.009, 0.845, 5.954], [1.764, 1.795, 12.26], [4.506, 9.771, 6.069], [3.148, 3.468, 6.421], [2.521, 4.906, 7.018], [3.129, 5.034, 9.992], [9.394, 2.878, 9.467], [3.467, 2.872, 14.82], [9.646, 6.185, 11.513], [7.444, 0.438, 11.657], [9.896, 10.486, 12.192], [1.852, 5.841, 10.655], [8.391, 8.404, 12.49], [6.652, 2.29, 17.469], [4.399, 2.02, 8.314], [7.486, 9.611, 6.26], [4.688, 1.157, 9.695], [6.757, 3.652, 18.329], [3.14, 1.007, 10.276], [0.987, 3.766, 14.068], [7.993, 0.663, 6.119], [10.472, 0.589, 6.503], [8.596, 8.468, 5.846], [2.39, 4.171, 14.766], [7.071, 6.565, 10.901], [9.773, 7.464, 6.402], [3.448, 8.718, 5.358], [9.188, 4.302, 8.531], [4.716, 8.663, 16.473], [3.411, 1.947, 7.016], [8.185, 6.748, 12.052], [0.634, 7.739, 5.512], [2.033, 2.154, 10.717], [2.069, 1.305, 7.675], [9.357, 8.841, 15.64], [1.158, 7.272, 12.815], [8.584, 9.795, 11.547], [0.692, 6.761, 11.364], [8.402, 2.763, 10.786], [2.666, 6.396, 6.31], [0.243, 10.16, 8.899], [8.751, 9.121, 10.066], [2.838, 3.517, 10.418], [0.301, 0.947, 14.651], [9.349, 5.873, 6.329], [5.512, 10.214, 9.707], [9.86, 7.748, 16.759], [0.598, 8.046, 10.383], [8.902, 1.745, 8.397], [5.683, 2.091, 10.614], [9.834, 4.478, 7.043], [4.577, 5.492, 10.556], [7.033, 2.041, 11.53], [0.423, 2.52, 10.11], [1.863, 9.152, 7.198], [10.144, 7.732, 7.979], [6.03, 9.548, 5.487], [9.42, 3.087, 6.237], [0.948, 4.583, 7.192], [9.185, 1.55, 6.797], [3.348, 5.159, 8.375], [5.491, 6.855, 10.589], [7.209, 9.273, 7.823], [2.166, 7.961, 6.083], [6.845, 2.772, 12.95], [10.142, 8.721, 9.291], [2.286, 9.331, 14.012], [1.078, 0.036, 7.559], [4.611, 9.432, 7.667], [5.838, 8.989, 8.621], [5.655, 7.423, 9.01], [0.781, 2.506, 19.958], [2.11, 4.395, 16.389], [1.795, 4.294, 25.59], [3.253, 4.227, 21.374], [8.484, 7.744, 21.696], [4.234, 0.785, 25.64], [9.961, 0.802, 20.317], [8.754, 5.962, 19.892], [1.83, 2.548, 23.633], [8.751, 2.425, 20.029], [1.794, 0.794, 25.586], [7.047, 7.789, 25.591], [0.753, 0.742, 21.934], [5.672, 4.288, 24.117], [0.423, 4.291, 24.114], [8.34, 6.038, 25.214], [9.744, 4.068, 18.101], [7.393, 2.535, 21.587], [5.93, 7.78, 21.944], [2.061, 6.051, 21.473], [0.744, 4.343, 21.883], [4.237, 4.287, 25.641], [5.671, 0.787, 24.118], [9.484, 0.79, 25.642], [3.444, 6.274, 19.926], [1.832, 9.539, 23.632], [8.753, 9.608, 20.059], [9.487, 4.289, 25.64], [8.496, 4.271, 21.7], [0.69, 7.718, 21.914], [9.803, 2.542, 23.824], [0.877, 9.382, 19.928], [1.894, 1.255, 16.913], [8.338, 9.537, 25.216], [9.808, 9.542, 23.827], [4.555, 2.537, 23.827], [7.36, 9.534, 21.579], [5.77, 2.594, 20.441], [7.082, 6.04, 23.631], [9.806, 6.04, 23.821], [3.516, 9.57, 19.758], [4.817, 4.372, 20.039], [6.119, 9.442, 19.912], [9.947, 4.175, 20.163], [8.337, 2.539, 25.217], [4.556, 9.536, 23.824], [7.083, 9.534, 23.633], [7.046, 4.291, 25.587], [1.796, 7.788, 25.584], [4.845, 0.771, 20.188], [1.832, 6.036, 23.628], [9.877, 7.763, 20.214], [0.837, 6.074, 19.781], [4.557, 6.037, 23.824], [0.42, 0.793, 24.117], [5.95, 0.625, 21.956], [3.289, 0.773, 21.672], [5.947, 4.49, 21.987], [2.149, 9.548, 21.522], [2.189, 2.486, 21.386], [9.488, 7.787, 25.637], [8.483, 0.774, 21.86], [0.423, 7.788, 24.112], [5.675, 7.786, 24.117], [3.087, 6.036, 25.213], [3.086, 2.539, 25.216], [4.236, 7.786, 25.641], [7.332, 5.992, 21.515], [3.088, 9.536, 25.215], [7.08, 2.538, 23.634], [7.043, 0.788, 25.587], [4.716, 7.84, 20.278], [10.344, 2.227, 12.988], [4.871, 7.911, 15.014], [8.041, 1.632, 16.916], [4.014, 4.534, 18.224], [9.119, 6.407, 16.229], [10.269, 2.145, 17.016], [9.113, 8.028, 18.192], [3.841, 10.056, 16.389], [5.966, 1.047, 18.328], [2.526, 0.811, 14.745], [3.57, 2.693, 17.283], [2.059, 9.724, 17.937], [3.398, 7.492, 13.386], [7.196, 7.267, 15.138], [2.429, 6.051, 17.907], [3.405, 5.319, 14.151], [6.324, 8.747, 16.884], [5.662, 3.971, 14.523], [6.037, 6.118, 19.863], [7.792, 10.012, 18.012], [3.826, 7.811, 17.601], [0.151, 9.198, 13.822], [10.045, 0.461, 18.262], [5.618, 2.6, 16.237], [7.923, 5.367, 17.815], [7.62, 6.095, 13.389], [6.561, 5.401, 15.901], [3.274, 7.87, 21.757], [3.446, 2.157, 19.521], [0.978, 7.818, 17.054]]}, "structure_after_r2SCAN": {"cell_angstrom": [10.5, 10.5, 31.0], "elements": "O O O Si O Si Si Si O O O O O O Si O Si Si O O O O O O Si O Si O O Si Si Si O Si O O O Si Si O O O O O O O O Si O O O Si O Si O O O O O O Si O Si O Si O Si O Si O Si O O O O O O O Hf O O O O O O Hf Hf Hf O Hf O Hf O O Hf O O O O O O O O O O Hf O O Hf O O O O Hf O Hf Hf O O O O Hf O Hf O O Hf O O O Hf Hf O O Hf Hf Hf Hf O Hf Hf O O Hf Tb O O O O Tb O O O Tb Tb Tb Tb Tb Tb O O Tb O Tb O Tb O O Tb O O O O O", "tags": "101000111111111001111000110001010101111100111011101011100000001001110000112112112122122211111222121211211222112211112222212112211111212222212221111111111111111111111111111111", "positions_angstrom": [[5.003, 7.589, 11.699], [4.009, 0.845, 5.954], [1.53, 1.86, 12.046], [4.506, 9.771, 6.069], [3.148, 3.468, 6.421], [2.521, 4.906, 7.018], [3.255, 5.018, 9.988], [9.488, 2.878, 9.388], [4.135, 3.203, 14.447], [9.878, 6.198, 11.461], [7.498, 0.295, 11.57], [9.899, 10.376, 12.307], [2.049, 5.857, 10.703], [8.37, 8.218, 12.474], [7.644, 2.317, 17.038], [4.399, 2.02, 8.314], [7.486, 9.611, 6.26], [4.756, 1.184, 9.706], [7.638, 3.666, 17.959], [3.217, 1.045, 10.319], [1.462, 3.435, 14.206], [7.993, 0.663, 6.119], [10.472, 0.589, 6.503], [8.596, 8.468, 5.846], [2.788, 4.182, 14.856], [7.261, 6.433, 10.704], [9.773, 7.464, 6.402], [3.448, 8.718, 5.358], [9.188, 4.302, 8.531], [5.483, 8.803, 16.158], [3.411, 1.947, 7.016], [8.339, 6.596, 11.893], [0.634, 7.739, 5.512], [2.026, 2.196, 10.559], [2.069, 1.305, 7.675], [9.6, 8.941, 15.488], [1.407, 7.42, 12.754], [8.642, 9.648, 11.611], [0.918, 6.832, 11.349], [8.611, 2.65, 10.753], [2.666, 6.396, 6.31], [0.243, 10.16, 8.899], [8.86, 8.996, 10.127], [2.93, 3.513, 10.419], [0.597, 0.969, 14.485], [9.349, 5.873, 6.329], [5.526, 10.22, 9.696], [10.529, 7.708, 16.213], [0.798, 8.046, 10.282], [8.902, 1.745, 8.397], [5.832, 2.072, 10.621], [9.834, 4.478, 7.043], [4.766, 5.366, 10.471], [7.242, 1.921, 11.466], [0.573, 2.588, 9.756], [1.863, 9.152, 7.198], [10.144, 7.732, 7.979], [6.03, 9.548, 5.487], [9.42, 3.087, 6.237], [0.948, 4.583, 7.192], [9.185, 1.55, 6.797], [3.348, 5.159, 8.375], [5.657, 6.745, 10.525], [7.209, 9.273, 7.823], [2.166, 7.961, 6.083], [7.36, 2.625, 12.911], [10.22, 8.691, 9.293], [2.808, 9.74, 13.597], [1.078, 0.036, 7.559], [4.611, 9.432, 7.667], [5.838, 8.989, 8.621], [5.655, 7.423, 9.01], [1.732, 2.402, 19.33], [2.548, 3.932, 16.475], [2.903, 4.162, 25.01], [4.285, 4.019, 20.592], [9.586, 7.678, 21.217], [5.342, 0.652, 25.06], [10.988, 0.671, 19.762], [9.928, 5.864, 19.547], [2.938, 2.415, 23.053], [9.69, 2.262, 19.419], [2.902, 0.662, 25.006], [8.155, 7.656, 25.01], [1.837, 0.624, 21.327], [6.78, 4.156, 23.536], [1.532, 4.158, 23.534], [9.448, 5.905, 24.634], [10.548, 4.15, 17.685], [8.312, 2.384, 20.973], [7.04, 7.646, 21.399], [3.195, 5.863, 20.865], [1.808, 4.251, 21.288], [5.345, 4.154, 25.06], [6.78, 0.654, 23.537], [10.593, 0.657, 25.062], [4.668, 6.112, 19.311], [2.94, 9.406, 23.052], [9.813, 9.481, 19.478], [10.596, 4.156, 25.06], [9.503, 4.067, 21.182], [1.8, 7.61, 21.363], [10.911, 2.409, 23.244], [1.913, 9.293, 19.373], [2.688, 1.208, 16.14], [9.446, 9.404, 24.636], [10.916, 9.41, 23.246], [5.663, 2.404, 23.247], [8.456, 9.425, 21.018], [6.54, 2.437, 19.927], [8.19, 5.907, 23.051], [10.914, 5.907, 23.241], [4.594, 9.329, 19.315], [6.012, 4.336, 19.327], [7.185, 9.338, 19.377], [10.906, 4.01, 19.683], [9.445, 2.406, 24.637], [5.665, 9.403, 23.244], [8.191, 9.401, 23.053], [8.155, 4.158, 25.007], [2.904, 7.655, 25.004], [5.845, 0.541, 19.643], [2.941, 5.903, 23.048], [10.982, 7.66, 19.738], [2.033, 6.11, 19.17], [5.665, 5.904, 23.244], [1.529, 0.66, 23.537], [7.044, 0.514, 21.385], [4.379, 0.619, 21.19], [7.021, 4.384, 21.35], [3.237, 9.373, 20.953], [3.253, 2.275, 20.73], [10.596, 7.655, 25.056], [9.547, 0.67, 21.295], [1.532, 7.656, 23.532], [6.783, 7.654, 23.537], [4.196, 5.904, 24.632], [4.195, 2.406, 24.635], [5.345, 7.654, 25.06], [8.451, 5.892, 20.998], [4.196, 9.403, 24.634], [8.188, 2.405, 23.054], [8.152, 0.655, 25.007], [5.816, 7.725, 19.782], [10.188, 2.198, 13.111], [5.576, 8.197, 14.62], [9.043, 1.767, 16.429], [4.926, 4.179, 17.656], [9.84, 6.406, 15.575], [11.278, 2.299, 16.666], [10.046, 7.722, 17.761], [4.816, 10.273, 16.268], [7.023, 1.011, 17.833], [2.789, 1.338, 13.912], [4.568, 2.166, 16.774], [2.767, 9.745, 17.275], [3.716, 7.703, 13.467], [7.77, 7.376, 14.812], [3.467, 5.83, 17.38], [3.307, 5.737, 14.635], [7.054, 8.678, 16.624], [6.359, 4.126, 14.342], [7.249, 6.096, 19.247], [8.785, 9.981, 17.46], [4.404, 7.844, 16.978], [0.638, 9.312, 13.838], [11.076, 0.346, 17.69], [6.61, 2.573, 15.798], [8.822, 5.501, 17.454], [7.8, 5.78, 13.16], [7.2, 5.546, 15.76], [4.356, 7.648, 21.227], [4.177, 1.529, 18.861], [1.608, 8.095, 16.024]]}, "notes_on_the_results": {"known_limit": "Where our DFT code holds a lanthanide's 4f shell in the core, it uses pslibrary's PAW files with an added f projector. That projector was set by agreement with VASP, so a repeat in VASP isn't wholly independent. "}, "run_times": ["melt and quench of 2 cells with the learned potential PET-MAD, 64 runs (174 atoms): 2,714 to 5,619 s each on 4 vCPUs (AMD EPYC, Intel Xeon).", "r²SCAN relaxation in our DFT code, 128 runs (174 atoms): 144 to 793 s each on 16 vCPUs (AMD EPYC, Intel Xeon).", "HSE06 single point in our DFT code, 4 runs (174 atoms): 538 to 1,112 s each on 16 vCPUs (AMD EPYC, Intel Xeon)."]}